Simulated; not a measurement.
{"formula": "K2LuIrO6", "space_group": "Fm-3m", "property": "magnetic moments under pressure", "method": {"name": "r²SCAN, from cells of slightly less and more volume with the shape and atoms relaxed, at 0 K", "program": "dft", "known_error": "In our tests of r²SCAN on three strongly magnetic metals, the net moment's fall with pressure was within 12% of the measured one in two of them, but three times too small in YFe₂, and in 29 crystals whose d ln m/d ln V was 1 or more, another meta-GGA found no magnetic order in half, and typically differed by a factor of two in the rest."}, "notes": ["The values leave out spin–orbit coupling.", "The remaining notes are on the crystal's structure and ground state.", "Without a U, r²SCAN can turn an insulating oxide or halide with moments into a metal.", "The magnetic orders were compared without spin–orbit coupling, which is strong on Ir, and can change which is lowest.", "r²SCAN can give a metal moments that are too large, or that the real one lacks, and can choose the wrong order."], "values": {"log_moment_slope_with_log_volume": 0.65, "hydrostatic_bulk_modulus_GPa": 137}, "structure": {"cell": {"a": 8.145}, "sites": [["K", "8c", 0.25, 0.25, 0.25], ["Lu", "4a", 0, 0, 0], ["Ir", "4b", 0.5, 0.5, 0.5], ["O", "24e", 0.2675, 0, 0]], "relaxed_in": "r²SCAN", "starting_structure": "a guess, made by putting other elements into another crystal's structure, and relaxing or resizing it with learned potentials"}, "ground_state": {"method": "r²SCAN", "program": "dft", "energy_above_hull_meV_per_atom": 7, "magnetic_order": "antiferromagnetic"}, "notes_on_the_results": {"notes": ["With 2% less and more volume (steps of 0.02 in ln V), and the shape and atoms relaxed, in the same magnetic order, the pressure changes by +2.86 and −2.60 GPa, which is a bulk modulus of 137 GPa.", "The integral of the spin density's size, which is 0.17 μB per atom, changes by −1.34% when squeezed and by +1.25% when stretched, so d ln m/d ln V is 0.65."]}, "run_times": {"this_property": ["r²SCAN relaxation in a fixed cell, 5 runs (20 atoms, 392 k-points, spin-polarised): from 22 s (2 steps) to 58 s (3 steps) on 16 vCPUs (Intel Xeon), summing to 3.5 min."]}}